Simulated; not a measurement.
{"formula": "YAg4", "space_group": "I4/m", "property": "relaxed structure and formation energy", "method": {"name": "r²SCAN", "program": "dft", "known_error": "On alloys and other crystals with few anions or none in our tests, it missed measured formation enthalpies by 0.05 eV per atom and volumes by 1.5% on average. Its competing phases and elements may have used one too. Put on one zero, their energies agreed within 0.13 meV per atom in nine of ten, but about one magnetic run in fifty ended in another state."}, "notes": ["A learned potential took the relaxation's first steps, and DFT finished it. No distortion of lower symmetry was looked for, except any that an order of spins or orbitals brings, so the crystal may be unstable against one.", "The hull is built from a list of measured and predicted phases of these elements, in the same method. Most of those were relaxed by a learned potential and then loosely by DFT, which in a few left the potential's cell as it was.", "In our tests the cohesive energies of 22 transition metals missed by 0.4 eV per atom on average, and a compound carries its elements' errors in proportion.", "The states at the Fermi level are averaged over about 0.1 eV.", "The formation energy is relative to hcp Y (ferromagnetic in r²SCAN, unlike the real metal; the moments lower that metal by about 40 meV per Y atom) and fcc Ag.", "Our list of phases has no other structure of this formula, so none was compared."], "values": {"formation_energy_eV_per_atom": -0.207, "energy_above_hull_meV_per_atom": 15, "cohesive_energy_eV_per_atom": 3.33, "band_gap_eV": 0.0, "states_at_fermi_level_per_eV_per_atom": 0.36, "unenhanced_sommerfeld_coefficient_mJ_per_K2_per_mol_of_atoms": 0.84, "density_g_per_cm3": 8.96, "volume_Å3_per_atom": 19.28, "magnetic_order": "none", "dimensions_of_bonding": 3, "is_polar": false, "nearest_neighbours_Å": {"Ag–Ag": 2.89, "Y–Ag": 3.02}, "neighbours": {"Y": "12 Ag (8 at 3.02 and 4 at 3.04 Å) [cuboctahedron]", "Ag": "9 Ag at 2.89 to 3.11 Å and 3 Y (2 at 3.02 and 1 at 3.04 Å) [cuboctahedron]"}, "lowest_mixture_of_other_formulas": [{"formula": "Y14Ag51", "space_group": "P-6", "share_of_atoms": 0.929, "formation_energy_eV_per_atom": -0.239, "structure_is_from": "the Materials Project"}, {"formula": "Ag", "share_of_atoms": 0.071}], "energy_above_that_mixture_meV_per_atom": 15}, "structure": {"cell": {"a": 6.712, "c": 4.28}, "sites": [["Y", "2a", 0, 0, 0], ["Ag", "8h", 0.1952, 0.4093, 0]], "relaxed_in": "r²SCAN", "before_relaxation": {"source": "a calculated one from the Open Quantum Materials Database", "space_group": "I4/m", "cell": {"a": 6.768, "c": 4.274}, "sites": [["Y", "2a", 0, 0, 0], ["Ag", "8h", 0.1956, 0.4072, 0]]}}, "notes_on_the_results": {"notes": ["The relaxed crystal is itself among the listed phases, one built by analogy with a form of LuAg₄.", "No lower state came from starting with parallel or opposed spins."]}, "run_times": {"relaxation_and_ground_state": ["The learned potential PET-MAD, first guess at the structure, which DFT may not use (5 atoms): 12 s on 4 vCPUs (AMD EPYC).", "r²SCAN single point, 8 runs: from 6 s (5 atoms, 320 k-points, light settings) to 14 s (5 atoms, 1,215 k-points) on 4 vCPUs (AMD EPYC), summing to 81 s.", "r²SCAN single point, 2 runs (10 atoms, spin-polarised, light settings): 8 s (160 k-points) and 12 s (180 k-points) on 16 vCPUs (AMD EPYC).", "r²SCAN relaxation (5 atoms, 384 k-points, 6 steps): 17 s on 4 vCPUs (AMD EPYC).", "r²SCAN single point with band energies (5 atoms, 500 k-points, bands at 366 k-points): 13 s on 4 vCPUs (AMD EPYC).", "Together these used 14 vCPU-minutes."]}}